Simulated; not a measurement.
{"formula": "Mg4Ag3", "space_group": "R-3", "property": "relaxed structure and formation energy", "method": {"name": "r²SCAN", "program": "dft", "known_error": "On alloys and other crystals with few anions or none in our tests, it missed measured formation enthalpies by 0.05 eV per atom and volumes by 1.5% on average. Its competing phases and elements may have used any of our builds. Put on one zero, their energies agreed within 0.13 meV per atom in nine of ten, but about one magnetic run in fifty ended in another state."}, "notes": ["A learned potential took the relaxation's first steps, and DFT finished it. No distortion of lower symmetry was looked for, except any that an order of spins or orbitals brings, so the crystal may be unstable against one.", "The hull is built from a list of measured and predicted phases of these elements, in the same method. Most of those were relaxed by a learned potential and then loosely by DFT, which in a few left the potential's cell as it was.", "In our tests the cohesive energies of 22 transition metals missed by 0.4 eV per atom on average, and a compound carries its elements' errors in proportion.", "The states at the Fermi level are averaged over about 0.1 eV.", "A label such as Mg1 counts that element's sites, in the structure's order.", "The formation energy is relative to hcp Mg and fcc Ag."], "structure": {"cell": {"a": 12.454, "c": 5.78}, "sites": [["Mg", "3a", 0, 0, 0], ["Mg", "3b", 0, 0, 0.5], ["Mg", "18f", 0.0505, 0.2478, 0.1749], ["Ag", "18f", 0.0492, 0.233, 0.6805]], "relaxed_in": "r²SCAN", "before_relaxation": {"source": "a calculated one from the Alexandria database", "space_group": "R-3", "cell": {"a": 12.541, "c": 5.842}, "sites": [["Mg", "3a", 0, 0, 0], ["Mg", "3b", 0, 0, 0.5], ["Mg", "18f", 0.0509, 0.248, 0.1762], ["Ag", "18f", 0.0494, 0.2326, 0.6819]]}}, "values": {"formation_energy_eV_per_atom": -0.183, "energy_above_hull_meV_per_atom": 6, "cohesive_energy_eV_per_atom": 2.39, "band_gap_eV": 0.0, "states_at_fermi_level_per_eV_per_atom": 0.28, "unenhanced_sommerfeld_coefficient_mJ_per_K2_per_mol_of_atoms": 0.66, "density_g_per_cm3": 5.4, "volume_Å3_per_atom": 18.48, "magnetic_order": "none", "dimensions_of_bonding": 3, "is_polar": false, "nearest_neighbours_Å": {"Mg–Ag": 2.85, "Mg–Mg": 2.89}, "neighbours": {"Mg1": "8 Mg (2 at 2.89 and 6 at 3.00 Å) and 6 Ag at 3.23 Å", "Mg2": "6 Ag at 2.85 Å and 2 Mg at 2.89 Å", "Mg3": "7 Ag at 2.85 to 2.93 Å and 4 Mg (1 at 3.00, 1 at 3.18 and 2 at 3.21 Å)", "Ag": "9 Mg at 2.85 to 3.23 Å and 1 Ag at 3.26 Å"}, "lowest_mixture_of_other_formulas": [{"formula": "MgAg", "space_group": "Pm-3m", "share_of_atoms": 0.571, "formation_energy_eV_per_atom": -0.211, "structure_is_from": "the Materials Project"}, {"formula": "Mg2Ag", "space_group": "Fd-3m", "share_of_atoms": 0.429, "formation_energy_eV_per_atom": -0.16, "structure_is_from": "Alexandria"}], "energy_above_that_mixture_meV_per_atom": 6}, "notes_on_the_results": {"notes": ["Another structure of this formula, one from Alexandria in space group I4/mmm, lies 3 meV per atom below the crystal, which counts as a tie, and has nearly the same volume.", "No lower state came from starting with parallel spins."]}, "run_times": {"relaxation_and_ground_state": ["The learned potential PET-MAD, first guess at the structure, which DFT may not use (14 atoms): 13 s on 4 vCPUs (AMD EPYC).", "r²SCAN single point, 2 runs (14 atoms): 22 s (135 k-points, light settings) and 23 s (54 k-points, spin-polarised) on 4 vCPUs (Intel Xeon).", "r²SCAN single point, 3 runs (14 atoms): from 8 s (135 k-points, spin-polarised, light settings) to 30 s (320 k-points) on 16 vCPUs (Intel Xeon), summing to 51 s.", "r²SCAN relaxation, 2 runs (14 atoms, 4 steps): 23 s (135 k-points) and 33 s (320 k-points) on 16 vCPUs (AMD EPYC).", "r²SCAN single point with band energies (14 atoms, 175 k-points, bands at 197 k-points): 24 s on 16 vCPUs (Intel Xeon).", "Together these used 39 vCPU-minutes."]}}